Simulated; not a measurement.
{"formula": "Ga3AlP4", "space_group": "P-43m", "property": "a dopant's or impurity's charge states, levels and formation energy", "of": {"defect": "Ta on Al's site"}, "series": ["Guests on Al's site in Ga3AlP4 (P-43m)", "Ta on Al's site in different crystals"], "results": {"r²SCAN": {"method": {"name": "r²SCAN supercell at one k-point, searched from several starting structures in PBEsol, corrected for its size, and set against HSE06's band edges, with the energies of the states that are stable or nearly so from a larger supercell of 96 atoms", "program": "VASP 6.6.1 for the supercells and the alignment of the band edges, and our DFT code for the host's permittivities, gap in HSE06 and competing phases, with our own scripts for the search, the relaxations and the size correction", "known_error": "As it's run here, against 33 measured levels of 4d and 5d metals on a site (21 in Si or Ge), this method was 0.18 eV off on average, or 14% of the gap (35% at worst), and mostly too high, where guessing mid-gap is 26% off. Any that it didn't find in the gap (5) count as at its edge. That passed our mark. The tests of the method as it's run here weren't blind: the calculation, and our rules for which values count, were refined after results on those cases had been seen, though nothing was fitted to them. Formation energies were checked only for 8 interstitial 3d metals in Si, and were 0.43 eV (16%) from measured ones on average, and mostly too low.", "formation_energies": "They are VASP's, all lowered by 0.01 eV, which is our DFT code's difference from it on single points at a charge of 0, each with its own elements. That is because VASP's PAW files here are lighter."}, "values": {"host_band_gap_in_HSE06_eV": 2.29, "stable_charges": [2, 1, 0, -1], "transition_levels": [{"charges": "+2/+1", "above_valence_band_eV": 0.48, "below_conduction_band_eV": 1.8}, {"charges": "+1/0", "above_valence_band_eV": 0.95, "below_conduction_band_eV": 1.33}, {"charges": "0/-1", "above_valence_band_eV": 2.22, "below_conduction_band_eV": 0.07}], "formation_energy_with_fermi_level_at_valence_band_top_eV": {"+2": 1.58, "+1": 2.06, "0": 3.01, "-1": 5.23, "-2": 7.71}, "formation_energy_with_fermi_level_in_mid_gap_eV": 3.01, "growth_for_these_energies": {"favours_the_defect": "most", "chemical_potentials_from_elements_at_0_K_eV": {"Ta": -1.85, "Al": -1.29}, "in_equilibrium_with": ["solid AlP from the Materials Project", "solid TaP from the Materials Project"]}, "unpaired_electrons": {"+2": 0, "+1": 1, "0": 2, "-1": null}, "capture_of_a_carrier": {"charge_before": 1, "captures": "electron", "zero_phonon_line_eV": 1.33, "relaxation_energy_eV": 0.11, "mean_phonon_energy_meV": null, "huang_rhys_factor": null, "classical_barrier_to_nonradiative_capture_eV": null, "emission_peak_if_radiative_eV": 1.23, "emission_width_at_300_K_eV": 0.17}}, "bader_charges": {"method": "Bader's partition of r²SCAN's density in our DFT code, on VASP's structures and spins, in units of e. They are usually much smaller than formal charges.", "by_the_cell's_charge": {"+2": {"guest": 1.75, "atom_that_it_replaces": 2.21, "nearest_neighbours": [{"element": "P", "count": 4, "mean_charge": -1.0, "in_the_perfect_crystal": -1.24}]}, "+1": {"guest": 1.61, "atom_that_it_replaces": 2.21, "nearest_neighbours": [{"element": "P", "count": 4, "mean_charge": -1.02, "in_the_perfect_crystal": -1.24}]}, "0": {"guest": 1.43, "atom_that_it_replaces": 2.21, "nearest_neighbours": [{"element": "P", "count": 4, "mean_charge": -1.03, "in_the_perfect_crystal": -1.24}]}, "−1": {"guest": 1.33, "atom_that_it_replaces": 2.21, "nearest_neighbours": [{"element": "P", "count": 4, "mean_charge": -1.03, "in_the_perfect_crystal": -1.24}]}}}, "second_code": {"method": "Our DFT code repeated the stable states in r²SCAN as single points on VASP's structures and spins, with its own PAW files and its own energies of the elements. It then searched each for a lower electronic state, with the spin free and the atoms held. The structures, the band edges, any change in a larger supercell and any hydrogen-like estimate are taken from the first calculation, so those aren't checked.", "levels_above_valence_band": {"(+2/+1)": {"VASP_eV": 0.48, "dft_eV": 0.48, "difference_as_percent_of_the_gap": 0.0}, "(+1/0)": {"VASP_eV": 0.95, "dft_eV": 0.95, "difference_as_percent_of_the_gap": -0.2}, "(0/−1)": {"VASP_eV": 2.22, "dft_eV": 2.22, "difference_as_percent_of_the_gap": 0.0}}, "formation_energy_from_the_elements_in_mid_gap": {"VASP_eV": 2.47, "dft_eV": 2.46, "difference_as_percent": -0.5}, "search_by_charge": {"+2": "It found no state more than 0.05 eV lower.", "+1": "It found no state more than 0.05 eV lower.", "0": "It found no state more than 0.05 eV lower.", "−1": "It found no state more than 0.05 eV lower."}}, "g0w0": {"method": "Our DFT code ran G₀W₀ from r²SCAN, without spin–orbit coupling, on the host's own cell, with a k-mesh of 3×3×3, and on the defect's closed shells, with the supercell's 48 sites and one k-point. A closed shell's quasiparticle gives the level with the atoms held, and our own code corrects that for the cell's size, taking its charge as a point. VASP's energy of the relaxation that follows is added where an electron leaves, and subtracted where one arrives. A level that takes several electrons at once is the mean of its steps. These levels weren't converged in the cell's size or checked against measurements, and a d or f level can depend strongly on the functional from which G₀W₀ starts.", "host's_gap_eV": 2.5, "levels": {"(+2/+1)": {"r²SCAN's_level_as_percent_of_HSE06's_gap": 21, "G₀W₀'s_level_above_its_valence_band_eV": 0.65, "as_percent_of_its_gap": 26, "steps": [{"from_charge": 2, "to_charge": 1, "G₀W₀'s_level_with_the_atoms_held_eV": 0.72, "r²SCAN's_relaxation_energy_eV": 0.1, "change_in_a_larger_supercell_eV": 0.04}]}}}}, "HSE06": {"method": {"name": "HSE06 supercell at one k-point, with the atoms relaxed from where r²SCAN left them after a search in PBEsol, and also from where the other hybrid did, and corrected for its size, with r²SCAN's changes of energy in a larger supercell of 96 atoms", "program": "Our DFT code, after the semilocal runs in VASP 6.6.1, with our own scripts for the search, the relaxations and the size correction", "known_error": "As it's run here, against 33 measured levels of 4d and 5d metals on a site (21 in Si or Ge), this method was 0.12 eV off on average, or 10% of the gap (32% at worst), and mostly too high, where guessing mid-gap is 26% off. Any that it didn't find in the gap (6) count as at its edge. That passed our mark. The tests of the method as it's run here weren't blind: the calculation, and our rules for which values count, were refined after results on those cases had been seen, though nothing was fitted to them."}, "values": {"host_band_gap_eV": 2.29, "stable_charges": [2, 1, 0], "transition_levels": [{"charges": "+2/+1", "above_valence_band_eV": 0.41, "below_conduction_band_eV": 1.88}, {"charges": "+1/0", "above_valence_band_eV": 0.96, "below_conduction_band_eV": 1.33}], "capture_of_a_carrier": {"charge_before": 1, "captures": "electron", "zero_phonon_line_eV": 1.33, "relaxation_energy_eV": 0.12, "mean_phonon_energy_meV": null, "huang_rhys_factor": null, "classical_barrier_to_nonradiative_capture_eV": null, "emission_peak_if_radiative_eV": 1.21, "emission_width_at_300_K_eV": 0.18}}}, "DD-RSH-CAM": {"method": {"name": "DD-RSH-CAM supercell at one k-point, with the atoms relaxed from where r²SCAN left them after a search in PBEsol, and corrected for its size, with r²SCAN's changes of energy in a larger supercell of 96 atoms", "program": "Our DFT code, after the semilocal runs in VASP 6.6.1, with our own scripts for the search, the relaxations and the size correction", "known_error": "As it's run here, against 31 measured levels of 4d and 5d metals on a site (21 in Si or Ge), this method was 0.17 eV off on average, or 13% of the gap (32% at worst), and mostly too high, where guessing mid-gap is 25% off. Any that it didn't find in the gap (6) count as at its edge. That passed our mark. It gave no value for 2 more. The tests of the method as it's run here weren't blind: the calculation, and our rules for which values count, were refined after results on those cases had been seen, though nothing was fitted to them."}, "values": {"host_band_gap_eV": 2.37, "stable_charges": [2, 1, 0, -1], "transition_levels": [{"charges": "+2/+1", "above_valence_band_eV": 0.49, "below_conduction_band_eV": 1.89}, {"charges": "+1/0", "above_valence_band_eV": 1.01, "below_conduction_band_eV": 1.36}, {"charges": "0/-1", "above_valence_band_eV": 2.35, "below_conduction_band_eV": 0.02}], "capture_of_a_carrier": {"charge_before": 1, "captures": "electron", "zero_phonon_line_eV": 1.36, "relaxation_energy_eV": 0.12, "mean_phonon_energy_meV": null, "huang_rhys_factor": null, "classical_barrier_to_nonradiative_capture_eV": null, "emission_peak_if_radiative_eV": 1.25, "emission_width_at_300_K_eV": 0.18}}}}, "agreement": "The functionals r²SCAN, HSE06 and DD-RSH-CAM agree that this defect can turn positive (a donor level), but not on whether it can also turn negative (an acceptor level): in r²SCAN and DD-RSH-CAM it is stable at a charge of +2, +1, 0 and −1; in HSE06 at +2, +1 and 0. A level counts here however deep it is, and needn't dope the crystal. Of the levels that can be compared, (+2/+1) differs most: r²SCAN, HSE06 and DD-RSH-CAM put it 21%, 18% and 21% of the way up their gaps, and differ by 3% of the gap. These results aren't independent: the hybrids start from r²SCAN's structures and spins, or from each other's, and try no other charge, and r²SCAN takes HSE06's band edges. At a charge of −1 their spins differ, with a net moment of 1 μB in r²SCAN, 1 μB in HSE06 and 3 μB in DD-RSH-CAM.", "formation_energy_from_the_elements_in_mid_gap": {"about": "The guest comes from its element at 0 K, and any atom that it replaces returns to its own, so no compound limits their chemical potentials. The Fermi level is in the middle of HSE06's gap, and each method has its own lowest charge there. The elements have r²SCAN's structures and magnetic orders in each method, but for weak moments and moves worth under 0.05 eV, and any change that r²SCAN found in a larger supercell is added in each. Unless it's noted otherwise, the r²SCAN and rev-vdW-DF2 values are VASP's, shifted by our DFT code's difference from it on single points in r²SCAN. The HSE06 value comes from the same code and supercells as its levels, with no dispersion forces. The rev-vdW-DF2 value comes from single points in VASP on r²SCAN's structures and spins, at each charge within 0.5 eV of the lowest in r²SCAN. HSE06's and rev-vdW-DF2's formation energies haven't been checked against measurements. HSE06's value rests on elemental Ta, and a hybrid is poorly suited to a metal with partly filled d bands.", "r²SCAN": {"program": "VASP, shifted towards our DFT code", "charge": 0, "energy_eV": 2.46}, "HSE06": {"program": "our DFT code", "charge": 0, "energy_eV": 2.53, "by_charge_with_fermi_level_at_valence_band_top_eV": {"+2": 1.17, "+1": 1.57, "0": 2.53}}, "rev-vdW-DF2": {"program": "VASP, shifted towards our DFT code", "charge": 0, "energy_eV": 2.8}, "agreement": {"on_the_sign": "they agree", "spread_eV": 0.34, "spread_as_percent_of_the_mean_size": 13}}, "explaining_quantities": {"about": "These are for the first supercell, and the charges that came out stable, except those whose energy is only an estimate. Each functional relaxes from the last one's structure, and stops once it's predicted to gain under 8 meV more (16 in r²SCAN, after its first step), so distances may be a few hundredths of an Å off its own minimum, or still the last one's. One k-point can split bonds that should be equal, by as much as 6% for a soft centre in a narrow gap, and so a splitting of that size doesn't show a real distortion. A guest's move off its site may be false too. Orbitals are Kohn–Sham ones at the supercell's one k-point, which misses the band edges, and count from that functional's own valence-band top with no correction for the cell's charge, so they aren't transition levels. The nearest atoms needn't all be bonded.", "host_band_edges_on_r²SCAN's_structure_with_the_mean_potentials_aligned": {"r²SCAN": {"valence_band_top_eV": 0.0, "conduction_band_bottom_eV": 1.89}, "HSE06": {"valence_band_top_eV": -0.26, "conduction_band_bottom_eV": 2.03}}, "host_static_permittivity_in_r²SCAN_principal_values": [10.9, 10.9, 10.9], "r²SCAN": {"moments_and_shares": "within VASP's atomic spheres", "nearest_atoms_of_the_replaced_atom_Å": {"P": [2.36, 2.36, 2.36, 2.36]}, "by_charge": {"+2": {"no_atom_moved_in_this_functional": true, "nearest_atoms_Å": {"P": [2.39, 2.39, 2.4, 2.4]}, "guest_off_its_site_Å": 0.03, "largest_move_of_a_host_atom_Å": 0.08, "the_cell's_moment_μB": 0, "highest_filled_orbital": {"eV": -0.78, "percent_on_the_guest": 1}, "lowest_empty_orbital": {"eV": 0.7, "percent_on_the_guest": 66}}, "+1": {"nearest_atoms_Å": {"P": [2.42, 2.42, 2.43, 2.42]}, "guest_off_its_site_Å": 0.01, "largest_move_of_a_host_atom_Å": 0.08, "the_cell's_moment_μB": 1, "moment_on_the_guest_μB": 0.59, "highest_filled_orbital": {"eV": 0.47, "percent_on_the_guest": 66}, "lowest_empty_orbital": {"eV": 0.92, "percent_on_the_guest": 68}}, "0": {"nearest_atoms_Å": {"P": [2.44, 2.44, 2.44, 2.44]}, "guest_off_its_site_Å": 0.01, "largest_move_of_a_host_atom_Å": 0.08, "the_cell's_moment_μB": 2, "moment_on_the_guest_μB": 1.09, "highest_filled_orbital": {"eV": 0.8, "percent_on_the_guest": 68}, "lowest_empty_orbital": {"eV": 1.88, "percent_on_the_guest": 40}}, "-1": {"is_settled": false, "nearest_atoms_Å": {"P": [2.41, 2.41, 2.41, 2.41]}, "guest_off_its_site_Å": 0.0, "largest_move_of_a_host_atom_Å": 0.05, "the_cell's_moment_μB": 1, "moment_on_the_guest_μB": 0.66, "highest_filled_orbital": {"eV": 1.73, "percent_on_the_guest": 51}, "lowest_empty_orbital": {"eV": 1.99, "percent_on_the_guest": 29}}}}, "HSE06": {"moments_and_shares": "Hirshfeld's and Voronoi's, in our DFT code", "nearest_atoms_of_the_replaced_atom_Å": {"P": [2.36, 2.36, 2.36, 2.36]}, "by_charge": {"+2": {"no_atom_moved_in_this_functional": true, "nearest_atoms_Å": {"P": [2.39, 2.39, 2.4, 2.4]}, "guest_off_its_site_Å": 0.03, "largest_move_of_a_host_atom_Å": 0.08, "the_cell's_moment_μB": 0, "highest_filled_orbital": {"eV": -0.81, "percent_on_the_guest": 1}, "lowest_empty_orbital": {"eV": 1.16, "percent_on_the_guest": 47}}, "+1": {"nearest_atoms_Å": {"P": [2.41, 2.41, 2.41, 2.41]}, "guest_off_its_site_Å": 0.01, "largest_move_of_a_host_atom_Å": 0.06, "the_cell's_moment_μB": 1, "moment_on_the_guest_μB": 0.69, "highest_filled_orbital": {"eV": 0.39, "percent_on_the_guest": 47}, "lowest_empty_orbital": {"eV": 1.47, "percent_on_the_guest": 48}}, "0": {"nearest_atoms_Å": {"P": [2.43, 2.43, 2.43, 2.43]}, "guest_off_its_site_Å": 0.01, "largest_move_of_a_host_atom_Å": 0.07, "the_cell's_moment_μB": 2, "moment_on_the_guest_μB": 1.3, "highest_filled_orbital": {"eV": 0.79, "percent_on_the_guest": 50}, "lowest_empty_orbital": {"eV": 2.34, "percent_on_the_guest": 18}}}}, "DD-RSH-CAM": {"moments_and_shares": "Hirshfeld's and Voronoi's, in our DFT code", "nearest_atoms_of_the_replaced_atom_Å": {"P": [2.35, 2.35, 2.35, 2.35]}, "by_charge": {"+2": {"nearest_atoms_Å": {"P": [2.4, 2.4, 2.4, 2.4]}, "guest_off_its_site_Å": 0.02, "largest_move_of_a_host_atom_Å": 0.08, "the_cell's_moment_μB": 0, "highest_filled_orbital": {"eV": -0.8, "percent_on_the_guest": 1}, "lowest_empty_orbital": {"eV": 1.34, "percent_on_the_guest": 46}}, "+1": {"no_atom_moved_in_this_functional": true, "nearest_atoms_Å": {"P": [2.41, 2.41, 2.42, 2.42]}, "guest_off_its_site_Å": 0.01, "largest_move_of_a_host_atom_Å": 0.08, "the_cell's_moment_μB": 1, "moment_on_the_guest_μB": 0.7, "highest_filled_orbital": {"eV": 0.37, "percent_on_the_guest": 47}, "lowest_empty_orbital": {"eV": 1.6, "percent_on_the_guest": 48}}, "0": {"nearest_atoms_Å": {"P": [2.43, 2.43, 2.43, 2.43]}, "guest_off_its_site_Å": 0.01, "largest_move_of_a_host_atom_Å": 0.08, "the_cell's_moment_μB": 2, "moment_on_the_guest_μB": 1.32, "highest_filled_orbital": {"eV": 0.74, "percent_on_the_guest": 50}, "lowest_empty_orbital": {"eV": 2.48, "percent_on_the_guest": 18}}, "-1": {"nearest_atoms_Å": {"P": [2.43, 2.43, 2.44, 2.44]}, "guest_off_its_site_Å": 0.1, "largest_move_of_a_host_atom_Å": 0.15, "the_cell's_moment_μB": 3, "moment_on_the_guest_μB": 1.58, "highest_filled_orbital": {"eV": 1.89, "percent_on_the_guest": 24}, "lowest_empty_orbital": {"eV": 2.6, "percent_on_the_guest": 10}}}}}, "structure": {"host": {"relaxed_in": "r²SCAN", "relaxed_by": "our DFT code", "cell": {"a": 5.459}, "sites": [["Ga", "3c", 0, 0.5, 0.5], ["Al", "1a", 0, 0, 0], ["P", "4e", 0.25, 0.25, 0.25]], "starting_structure": "an ordered model of a disordered alloy, made by putting other elements into a structure from the Materials Project or the Crystallography Open Database and relaxing it with the learned potential PET-OMat"}, "defect_in_r²SCAN": {"supercell_vectors_Å": [[-5.459, -5.459, 5.459], [-5.459, 5.459, 5.459], [-5.459, 0.0, -10.919]], "the_16_nearest_atoms_from_the_guest_by_charge_Å": {"+2": [["P", -1.37, -1.41, 1.37], ["P", 1.37, -1.4, -1.38], ["P", -1.38, 1.37, -1.4], ["P", 1.39, 1.37, 1.39], ["Ga", -0.03, 2.75, 2.76], ["Ga", -2.76, 0.02, 2.76], ["Ga", -2.77, 2.74, 0.03], ["Ga", 2.78, 2.74, -0.04], ["Ga", 0.04, 2.75, -2.78], ["Ga", 2.77, 0.02, -2.77], ["Ga", 2.78, -0.07, 2.76], ["Ga", -2.75, -2.78, -0.06], ["Ga", 0.07, -2.78, 2.76], ["Ga", -2.77, -0.07, -2.77], ["Ga", 2.76, -2.78, 0.05], ["Ga", -0.06, -2.78, -2.77]], "+1": [["P", 1.4, 1.42, 1.38], ["P", -1.39, 1.42, -1.39], ["P", 1.38, -1.43, -1.38], ["P", -1.38, -1.44, 1.38], ["Ga", -2.74, 0.02, 2.74], ["Ga", 2.75, 0.02, -2.75], ["Ga", 2.75, -0.04, 2.74], ["Ga", -2.75, -0.04, -2.75], ["Ga", -0.02, 2.76, 2.76], ["Ga", 0.04, -2.77, 2.75], ["Ga", 0.02, 2.76, -2.77], ["Ga", -2.77, 2.76, 0.02], ["Ga", -2.75, -2.78, -0.03], ["Ga", -0.03, -2.77, -2.76], ["Ga", 2.77, 2.76, -0.03], ["Ga", 2.76, -2.78, 0.03]], "0": [["P", 1.41, 1.41, 1.4], ["P", -1.41, 1.41, -1.41], ["P", 1.41, -1.41, -1.41], ["P", -1.4, -1.41, 1.41], ["Ga", 2.75, -0.01, 2.75], ["Ga", -2.75, 0.0, 2.75], ["Ga", -2.74, -0.01, -2.75], ["Ga", -2.74, -2.76, -0.01], ["Ga", 0.0, 2.75, 2.75], ["Ga", 2.75, 0.0, -2.75], ["Ga", 0.01, -2.76, 2.75], ["Ga", 0.01, 2.75, -2.75], ["Ga", -2.75, 2.75, 0.0], ["Ga", 2.75, -2.76, 0.0], ["Ga", -0.01, -2.76, -2.75], ["Ga", 2.76, 2.75, -0.01]], "-1, not settled": [["P", 1.4, 1.39, 1.39], ["P", 1.39, -1.4, -1.39], ["P", -1.39, -1.4, 1.39], ["P", -1.39, 1.4, -1.39], ["Ga", -2.74, 0.01, 2.73], ["Ga", -2.74, -0.01, -2.74], ["Ga", 2.74, -0.01, 2.74], ["Ga", 2.74, 0.01, -2.74], ["Ga", 0.01, -2.76, -2.74], ["Ga", 0.0, 2.76, -2.74], ["Ga", 0.01, 2.76, 2.74], ["Ga", -2.74, -2.76, 0.01], ["Ga", -0.01, -2.76, 2.74], ["Ga", 2.74, 2.76, 0.0], ["Ga", -2.74, 2.76, -0.01], ["Ga", 2.74, -2.76, -0.01]]}}}, "notes": {"on all the methods": ["Charges from +2 to −2 were calculated, in a supercell of 48 atoms whose images lie 9.5 Å apart. There, at one mean-value k-point, away from Γ, VASP relaxed 38 defect structures with PBEsol, and then, with r²SCAN, the best at each charge that the defect held. A relaxation stops, often at its first step in the second functional, once it is predicted to gain under 4 meV more in the first or 8 meV in the second (16 after its first step), and that gain is counted. One that runs out of steps may have up to 50 meV left. The size correction (after Kumagai and Oba) uses a static permittivity of 10.9. Of the structures in PBEsol, 20 began from random distortions, at charges of +2, +1, 0, −1 and −2. Where PBEsol left other forms near the best there, the lowest few were relaxed in r²SCAN too. That stage found no clearly lower state that is counted.", "Only the nearest neighbours are listed, so longer bonds may be left out.", "Every value leaves out spin–orbit coupling, which in r²SCAN narrows the host's gap by 0.02 eV (1%). It is strong in the 5d shell of Ta, so any level or spin that involves that shell is less sure.", "The host was relaxed with its symmetry kept. On a coarser k-mesh that both codes took, VASP's gap with the supercell's PAW files differs from our DFT code's in HSE06 by +0.000 eV (+0.0%), and in DD-RSH-CAM by +0.007 eV (+0.3%).", "DD-RSH-CAM's share of exact exchange comes from the electronic permittivity in r²SCAN, and wasn't made self-consistent. Fitted to the screening in the random-phase approximation on r²SCAN's bands, its inverse range is 1.25 Å⁻¹.", "The search can still miss a lower structure. In 91 settled defects of a random sample, twelve further random starting structures at each charge that they held lowered the least energy at some Fermi level by over 0.1 eV in 11, in r²SCAN's first supercell. The median of those falls was 0.4 eV (17% of the gap), and the largest 1.9 eV. Counting unstable charges too, 27 of 424 states fell by over 0.1 eV. This record's values include no such further random structures.", "To scale any error here, 0.1 eV is 4.4% of this crystal's gap in HSE06. The tests and other runs of ours that the methods' notes cite mostly used earlier builds of the programs."], "on r²SCAN": ["Aligned by the mean electrostatic potential, HSE06's valence-band top lies 0.26 eV below r²SCAN's, and its conduction-band bottom 0.14 eV above r²SCAN's, whose gap is 1.89 eV with the supercell's settings. Unless it is said below, a deep level stays put while those edges move, so its depth changes by that edge's shift.", "With r²SCAN, VASP also relaxed the states that are stable or nearly so in a larger supercell, of 96 atoms whose images lie 13.4 Å apart, and corrected them likewise. That changed their energies by −0.08 eV at +2, −0.04 eV at +1, −0.05 eV at 0, −0.02 eV at −1 and −0.11 eV at −2. The results include those changes, while the structures and the relaxation that follows a capture are the first cell's. Any other charge takes the change of the nearest one that was repeated. Counting from the valence-band top, the first cell alone gave (+2/+1) at 0.45 eV; (+1/0) at 0.96 eV; (0/−1) at 2.19 eV.", "At a charge of +2, it has 4 P at 2.39 Å, where Al had 4 P at 2.36 Å. At a charge of +1, with one unpaired electron and 73% of the atoms' spin on one Ta, it has 4 P at 2.42 Å, where Al had 4 P at 2.36 Å. At a charge of 0, with two unpaired electrons and 73% of the atoms' spin on one Ta, it has 4 P at 2.44 Å, where Al had 4 P at 2.36 Å. At a charge of −1, with one unpaired electron and 77% of the atoms' spin on one Ta, it has 4 P at 2.41 Å, where Al had 4 P at 2.36 Å.", "These energies put the crystal 3 meV per atom above its competing phases of other formulas, which is within the functional's error, so it is taken as level with them, which narrows the chemical potentials' range or fixes them.", "At a charge of +1 the defect can capture an electron from the conduction-band bottom, which frees 1.33 eV. The atoms then move, by 0.9 amu^½ Å in mass-weighted distance, and give 0.11 eV to phonons, so the emission peaks at 1.23 eV. Of that relaxation, 0.04 eV is the correction for the cell's size, mostly for the ions' polarisation beyond it. The motion and its forces are only those within the cell. They relax too little within the cell for the phonons' energy to be told from noise, but by a classical estimate the band is 0.17 eV wide at half its height at 300 K. As it came, that energy is 31 meV, for a Huang–Rhys factor of 3.4, which is only for information. The two states' parabolas cross 3.5 eV up, which is the classical barrier to capture without light. Any error in HSE06's gap passes into these energies. This isn't the light of a transition within Ta's own d or f shells, which wasn't calculated. With so little relaxation the barrier can't be told from noise either. In our tests of an earlier version of this method in GaN, emission peaks were 0.15 to 0.9 eV too low, or 4 to 26% of its gap.", "Where Ta has a partly filled d or f shell, its levels are less sure, since r²SCAN misplaces such a shell. The spin isn't settled, since in the first supercell, with three unpaired electrons the charge of −1 lies only about 0.06 eV higher than with one.", "At a charge of −2, where it isn't stable, the last carriers may be the band's own, which only so small a cell holds near the defect. The level (0/−1) lies inside r²SCAN's own conduction band, and would leave the gap if it moved with that edge to HSE06's. The level (0/−1) lies so near the conduction-band bottom that the charge −1 may not be stable.", "The chemical potentials rest on energies at 0 K in r²SCAN, by our DFT code, of the elements, the host and any competing phases, each relaxed within its symmetry and searched for lower magnetic states in small cells. Those phases were picked from lists of known and predicted crystals by earlier calculations and learned potentials' estimates, so one may have been missed. Unmeasured cells that seem to be only the host with a little of the guest weren't counted.", "The formation energy depends only on the difference between the two chemical potentials, and other pairs may give the same."], "on HSE06": ["Our DFT code then relaxed the perfect cell and nine of the defect's structures in HSE06, on the same lattice. The perfect cell's atoms hardly moved. The valence-band top and the gap of 2.29 eV are HSE06's by our DFT code for the crystal's own cell, whose atoms were relaxed likewise, but on a k-mesh and with its symmetry kept. That hardly changed the gap.", "At each structure's end our DFT code searched for a lower electronic state, with the net spin free. The atoms were held in that search, so it can miss a state that is lower only once they have moved. For the states that count it found none more than 0.03 eV lower.", "At a charge of −1 the defect was also relaxed from the structure and spin that it has in DD-RSH-CAM, which gave no clearly lower state that it holds tightly. At a charge of −2 the defect was also relaxed from the structure and spin that it has in DD-RSH-CAM, which gave no clearly lower state that it holds tightly.", "With r²SCAN, VASP also relaxed the states that are stable or nearly so in a larger supercell, of 96 atoms whose images lie 13.4 Å apart, and corrected them likewise. That changed their energies by −0.08 eV at +2, −0.04 eV at +1, −0.05 eV at 0, −0.02 eV at −1 and −0.11 eV at −2. HSE06 wasn't run in that cell, and its energies at those charges are given the same changes. Any other charge takes the change of the nearest one that was repeated.", "As the Fermi level rises through the gap, the defect's charge goes from +2 to +1, then 0. (+2/+1) lies 0.41 eV above the valence-band top and 1.88 eV below the conduction-band bottom. (+1/0) lies 0.96 eV above the valence-band top and 1.33 eV below the conduction-band bottom. No negative state was found to be stable in the gap (though the crossing (0/−1) lies only 0.03 eV inside the conduction band).", "Counting from the valence-band top, the study from r²SCAN's energies, in the same gap, has (+2/+1) at 0.48 eV; (+1/0) at 0.95 eV; (0/−1) at 2.22 eV.", "At a charge of +2, it has 4 P at 2.39 Å, where Al had 4 P at 2.36 Å. At a charge of +1, with one unpaired electron and 69% of the atoms' spin on one Ta, it has 4 P at 2.41 Å, where Al had 4 P at 2.36 Å. At a charge of 0, with two unpaired electrons and 65% of the atoms' spin on one Ta, it has 4 P at 2.43 Å, where Al had 4 P at 2.36 Å.", "The defect's own relaxation in HSE06 gained 0.00 eV at +2, 0.00 eV at +1, 0.00 eV at 0, 0.00 eV at −1 and 0.01 eV at −2.", "At a charge of +1 the defect can capture an electron from the conduction-band bottom, which frees 1.33 eV. The atoms then move, by 1.1 amu^½ Å in mass-weighted distance, and give 0.12 eV to phonons, so the emission peaks at 1.21 eV. Of that relaxation, 0.04 eV is the correction for the cell's size, mostly for the ions' polarisation beyond it. The motion and its forces are only those within the cell. They relax too little within the cell for the phonons' energy to be told from noise, but by a classical estimate the band is 0.18 eV wide at half its height at 300 K. As it came, that energy is 36 meV, for a Huang–Rhys factor of 3.3, which is only for information. The two states' parabolas cross 3.1 eV up, which is the classical barrier to capture without light. Any error in HSE06's gap passes into these energies. This isn't the light of a transition within Ta's own d or f shells, which wasn't calculated. With so little relaxation the barrier can't be told from noise either. This hybrid's light, as it's calculated here, wasn't checked against measurement.", "Where Ta has a partly filled d or f shell, its levels are less sure, since its starting structures and spins come from semilocal functionals, and a hybrid too can misplace such a shell."], "on DD-RSH-CAM": ["Our DFT code then relaxed the perfect cell and seven of the defect's structures in DD-RSH-CAM, on the same lattice. The perfect cell's atoms moved by up to 0.01 Å, which gained 0.01 eV, and the defect's structures were given the same moves beforehand. The valence-band top and the gap of 2.38 eV are DD-RSH-CAM's by our DFT code for the crystal's own cell, whose atoms were relaxed likewise, but on a k-mesh and with its symmetry kept. That widened the gap by 0.01 eV. DD-RSH-CAM's share of exact exchange falls from 100% at short range to 11% at long range, which is the inverse of the crystal's electronic permittivity, and is half way between at 0.4 Å.", "At each structure's end our DFT code searched for a lower electronic state, with the net spin free. The atoms were held in that search, so it can miss a state that is lower only once they have moved. For the states that count it found none more than 0.03 eV lower.", "With r²SCAN, VASP also relaxed the states that are stable or nearly so in a larger supercell, of 96 atoms whose images lie 13.4 Å apart, and corrected them likewise. That changed their energies by −0.08 eV at +2, −0.04 eV at +1, −0.05 eV at 0, −0.02 eV at −1 and −0.11 eV at −2. DD-RSH-CAM wasn't run in that cell, and its energies at those charges are given the same changes. Any other charge takes the change of the nearest one that was repeated.", "As the Fermi level rises through the gap, the defect's charge goes from +2 to +1, then 0, then −1. (+2/+1) lies 0.49 eV above the valence-band top and 1.89 eV below the conduction-band bottom. (+1/0) lies 1.01 eV above the valence-band top and 1.36 eV below the conduction-band bottom. (0/−1) lies 2.35 eV above the valence-band top and 0.02 eV below the conduction-band bottom.", "Counting from the valence-band top, the study from r²SCAN's energies, in HSE06's gap of 2.3 eV, has (+2/+1) at 0.48 eV; (+1/0) at 0.95 eV; (0/−1) at 2.22 eV. That puts (+2/+1) 1.80 eV, (+1/0) 1.33 eV and (0/−1) 0.07 eV below HSE06's conduction-band bottom.", "At a charge of +2, it has 4 P at 2.40 Å, where Al had 4 P at 2.35 Å. At a charge of +1, with one unpaired electron and 69% of the atoms' spin on one Ta, it has 4 P at 2.41 Å, where Al had 4 P at 2.35 Å. At a charge of 0, with two unpaired electrons and 66% of the atoms' spin on one Ta, it has 4 P at 2.43 Å, where Al had 4 P at 2.35 Å. At a charge of −1, with three unpaired electrons and 53% of the atoms' spin on one Ta, it has 4 P at 2.43 Å, where Al had 4 P at 2.35 Å.", "The defect's own relaxation in DD-RSH-CAM gained 0.01 eV at +2, 0.00 eV at +1, 0.00 eV at 0, 0.00 eV at −1 and 0.01 eV at −2.", "At a charge of +1 the defect can capture an electron from the conduction-band bottom, which frees 1.36 eV. The atoms then move, by 1.1 amu^½ Å in mass-weighted distance, and give 0.12 eV to phonons, so the emission peaks at 1.25 eV. Of that relaxation, 0.04 eV is the correction for the cell's size, mostly for the ions' polarisation beyond it. The motion and its forces are only those within the cell. They relax too little within the cell for the phonons' energy to be told from noise, but by a classical estimate the band is 0.18 eV wide at half its height at 300 K. As it came, that energy is 34 meV, for a Huang–Rhys factor of 3.4, which is only for information. The two states' parabolas cross 3.3 eV up, which is the classical barrier to capture without light. Any error in DD-RSH-CAM's gap passes into these energies. This isn't the light of a transition within Ta's own d or f shells, which wasn't calculated. With so little relaxation the barrier can't be told from noise either. This hybrid's light, as it's calculated here, wasn't checked against measurement.", "Where Ta has a partly filled d or f shell, its levels are less sure, since its starting structures and spins come from semilocal functionals, and a hybrid too can misplace such a shell.", "The level (0/−1) lies so near the conduction-band bottom that the charge −1 may not be stable."]}, "run_times": ["HSE06 single point, with a search for lower states, in our DFT code, 2 runs (48 atoms): 96 to 104 s each on 8 vCPUs (AMD EPYC).", "HSE06 relaxation, with a search for lower states, in our DFT code, 10 runs (48 atoms): 35 to 1,037 s each on 8 vCPUs (AMD EPYC, Intel Xeon).", "HSE06 band edges of the host in our DFT code (8 atoms): 6 s on 16 vCPUs (AMD EPYC).", "HSE06 relaxation of the host's own cell in our DFT code (8 atoms): 9 s on 8 vCPUs (AMD EPYC).", "HSE06 band edges of the host in our DFT code (8 atoms): 7 s on 8 vCPUs (AMD EPYC).", "DD-RSH-CAM single point, with a search for lower states, in our DFT code, 2 runs (48 atoms): 88 to 281 s each on 8 vCPUs (AMD EPYC, Intel Xeon).", "DD-RSH-CAM relaxation, with a search for lower states, in our DFT code, 8 runs (48 atoms): 55 to 1,046 s each on 8 vCPUs (AMD EPYC, Intel Xeon).", "DD-RSH-CAM band edges of the host in our DFT code (8 atoms): 7 s on 16 vCPUs (AMD EPYC).", "DD-RSH-CAM relaxation of the host's own cell in our DFT code (8 atoms): 35 s on 8 vCPUs (Intel Xeon).", "DD-RSH-CAM band edges of the host in our DFT code (8 atoms): 15 s on 8 vCPUs (AMD EPYC).", "HSE06 single point of a reference in our DFT code, 2 runs (1 atoms): 11 to 13 s each on 8 vCPUs (AMD EPYC).", "r²SCAN single point, with a search for lower states, in our DFT code, 5 runs (48 atoms): 35 to 135 s each on 8 vCPUs (Intel Xeon).", "r²SCAN single point of a reference in our DFT code, 2 runs (1 atoms): 5 to 7 s each on 8 vCPUs (Intel Xeon).", "G₀W₀ of the host in our DFT code (8 atoms): 8 s on 16 vCPUs (AMD EPYC).", "G₀W₀ of a doped supercell in our DFT code (48 atoms): 108 s on 16 vCPUs (Intel Xeon)."]}